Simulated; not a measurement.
{"formula": "ScCoBN", "space_group": "P4/nmm", "property": "plasma frequency and Fermi velocity", "method": {"name": "r²SCAN", "program": "The DFT code and BoltzTraP2 26.3.1", "known_error": "In our tests on 28 metals, its plasma frequencies missed the measured ones by 13% in the median and were mostly too high, most of all in the magnets Fe and FeSn, at 1.7 and 2.6 times the measured."}, "notes": ["BoltzTraP2 interpolated the bands from 1560 irreducible k-points. The sums over the Fermi surface are at 300 K, without spin–orbit coupling. The plasma frequency is Drude's, unscreened. All electrons are taken to have one mean free path λ, which isn't calculated. Correlations that make electrons heavier are left out.", "These are the figures of the magnetic order that is given, and can change much with that order."], "caution": "The crystal's structure or ground state is in some doubt; see the notes after the results.", "values": {"plasma_frequency_eV": 3.16, "rms_fermi_velocity_1e5_m_per_s": 3.96, "resistivity_times_mean_free_path_1e-16_ohm_m2": 21.0, "lowest_plasma_frequency_eV": 2.95, "highest_plasma_frequency_eV": 3.26, "resistivity_times_mean_free_path_along_best_axis_1e-16_ohm_m2": 18.6, "resistivity_times_mean_free_path_along_worst_axis_1e-16_ohm_m2": 28.2, "spin_polarisation_of_current_percent": -2}, "structure": {"origin_choice": 2, "cell": {"a": 3.305, "c": 7.265}, "sites": [["Sc", "2c", 0.25, 0.25, 0.3419], ["Co", "2a", 0.75, 0.25, 0], ["B", "2c", 0.25, 0.25, 0.8409], ["N", "2c", 0.25, 0.25, 0.6366]], "relaxed_in": "r²SCAN", "starting_structure": "a calculated one from the Alexandria database"}, "ground_state": {"method": "r²SCAN", "program": "dft", "energy_above_hull_meV_per_atom": 75, "magnetic_order": "ferromagnetic", "kind_of_order_is_decided_in_this_method": false}, "notes_on_the_results": {"notes": ["The plasma frequency is 3.26 eV in the ab plane and 2.95 along c, with a root mean square of 3.16.", "The resistivity times λ is 18.6 × 10⁻¹⁶ Ω m² in the ab plane and 28.2 along c, with a harmonic mean of 21.0.", "The mean plasma frequency is 2.22 eV for the majority spin and 2.25 eV for the minority spin, which add in squares. In these sums the two spins have 0.10 and 0.14 states per eV and atom, with root-mean-square velocities of 4.36 and 3.65 × 10⁵ m/s. With one relaxation time, the current's spin polarisation is 2%, in favour of the minority spin.", "The remaining notes are on the crystal's structure and ground state.", "The magnetic order is undecided, since the lowest states are too close to rank with confidence. DFT often gives a metal weak moments that the real one lacks, so this one's may not be real."]}, "run_times": {"this_property": ["r²SCAN single point with band energies, 8 runs (8 atoms, 1,152 k-points, spin-polarised): from 10 s (bands at 105 k-points) to 21 s (bands at 780 k-points) on 16 vCPUs (AMD EPYC), summing to 2.1 min.", "BoltzTraP2, band interpolation and Boltzmann transport, 4 runs (8 atoms, 10 bands): from 4 s (105 irreducible k-points) to 23 s (1,560 irreducible k-points) on 4 vCPUs (AMD EPYC), summing to 40 s.", "Together these used 36 vCPU-minutes."]}}